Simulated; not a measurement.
{"formula": "La3Rh2PdSn3", "space_group": "P-62m", "property": "relaxed structure and formation energy", "method": {"name": "r²SCAN", "program": "dft", "known_error": "On alloys and other crystals with few anions or none in our tests, it missed measured formation enthalpies by 0.05 eV per atom and volumes by 1.5% on average. Its competing phases and elements may have used any of our builds. Put on one zero, their energies agreed within 0.13 meV per atom in nine of ten, but about one magnetic run in fifty ended in another state."}, "notes": ["A learned potential took the relaxation's first steps, and DFT finished it. No distortion of lower symmetry was looked for, except any that an order of spins or orbitals brings, so the crystal may be unstable against one.", "The values with spin–orbit coupling rest on a further run, with no atom moved. All the others leave it out.", "The hull is built from a list of measured and predicted phases of these elements, in the same method. Most of those were relaxed by a learned potential and then loosely by DFT, which in a few left the potential's cell as it was.", "In our tests the cohesive energies of 22 transition metals missed by 0.4 eV per atom on average, and a compound carries its elements' errors in proportion.", "The states at the Fermi level are averaged over about 0.1 eV.", "The formation energy is relative to double hcp La, fcc Rh, fcc Pd (ferromagnetic in r²SCAN, unlike the real metal; the moments lower that metal by about 10 meV per Pd atom) and grey Sn.", "Our list of phases has no other structure of this formula, so none was compared.", "r²SCAN puts grey tin, the reference for Sn, about 0.1 eV per atom too far below white tin, the metal (against the real difference in Mehl et al., arXiv:2010.07168). So a metal's formation energy can be about 0.1 eV too high for each Sn atom, as our fit to measured intermetallics also finds, with a wide scatter. That changes its energy above the hull only where elemental Sn is a competing phase."], "structure": {"cell": {"a": 7.576, "c": 4.218}, "sites": [["La", "3f", 0.4192, 0, 0], ["Rh", "2d", "1/3", "2/3", 0.5], ["Pd", "1a", 0, 0, 0], ["Sn", "3g", 0.751, 0, 0.5]], "relaxed_in": "r²SCAN", "before_relaxation": {"source": "a calculated one from the Open Quantum Materials Database", "space_group": "P-62m", "cell": {"a": 7.603, "c": 4.231}, "sites": [["La", "3f", 0.4174, 0, 0], ["Rh", "2d", "1/3", "2/3", 0.5], ["Pd", "1a", 0, 0, 0], ["Sn", "3g", 0.749, 0, 0.5]]}}, "values": {"formation_energy_eV_per_atom": -0.944, "energy_above_hull_meV_per_atom": 20, "cohesive_energy_eV_per_atom": 5.01, "band_gap_eV": 0.0, "states_at_fermi_level_per_eV_per_atom": 0.49, "unenhanced_sommerfeld_coefficient_mJ_per_K2_per_mol_of_atoms": 1.16, "density_g_per_cm3": 8.6, "volume_Å3_per_atom": 23.29, "magnetic_order": "none", "formation_energy_with_spin_orbit_eV_per_atom": -0.943, "band_gap_with_spin_orbit_eV": 0.0, "states_at_fermi_level_with_spin_orbit_per_eV_per_atom": 0.49, "dimensions_of_bonding": 3, "is_polar": false, "nearest_neighbours_Å": {"Pd–Sn": 2.83, "Rh–Sn": 2.9, "La–Rh": 3.1}, "neighbours": {"La": "4 Rh at 3.10 Å, 1 Pd at 3.18 Å, 6 Sn (2 at 3.28 and 4 at 3.48 Å) and 4 La at 3.93 Å", "Rh": "3 Sn at 2.90 Å and 6 La at 3.10 Å", "Pd": "6 Sn at 2.83 Å and 3 La at 3.18 Å", "Sn": "2 Pd at 2.83 Å, 2 Rh at 2.90 Å, 2 Sn at 3.27 Å and 6 La (2 at 3.28 and 4 at 3.48 Å)"}, "lowest_mixture_of_other_formulas": [{"formula": "LaRhSn", "space_group": "P-62m", "share_of_atoms": 0.5, "formation_energy_eV_per_atom": -0.937, "structure_is_from": "the Materials Project"}, {"formula": "La3RhPd2Sn3", "space_group": "P-62m", "share_of_atoms": 0.5, "formation_energy_eV_per_atom": -0.993, "structure_is_from": "OQMD"}], "energy_above_that_mixture_meV_per_atom": 20}, "notes_on_the_results": {"notes": ["No lower state came from starting with parallel or opposed spins."]}, "run_times": {"relaxation_and_ground_state": ["The learned potential PET-MAD, first guess at the structure, which DFT may not use (9 atoms): 15 s on 4 vCPUs (AMD EPYC).", "r²SCAN single point, 9 runs (9 atoms): from 13 s (324 k-points, light settings) to 33 s (588 k-points) on 4 vCPUs, summing to 3.4 min.", "r²SCAN single point, 3 runs (18 atoms, spin-polarised, light settings): from 16 s (5×5×5 k-mesh) to 30 s (162 k-points) on 16 vCPUs (AMD EPYC), summing to 66 s.", "r²SCAN relaxation (9 atoms, 225 k-points, 5 steps): 30 s on 4 vCPUs (AMD EPYC).", "r²SCAN single point with band energies (9 atoms, 270 k-points, bands at 120 k-points): 16 s on 16 vCPUs (AMD EPYC).", "r²SCAN single point with density of states (9 atoms, 112 k-points, 896-point k-mesh for the density of states): 22 s on 4 vCPUs (AMD EPYC).", "r²SCAN+SOC single point with density of states (9 atoms, 112 k-points, 896-point k-mesh for the density of states): 34 s on 16 vCPUs (AMD EPYC).", "Together these used 49 vCPU-minutes."]}}